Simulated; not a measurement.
{"formula": "Sr4Se3S", "space_group": "P4/mmm", "property": "point defect", "of": {"defect": "F on Se's site", "site": ["Se", "2g", 0, 0, 0.2516]}, "method": {"name": "r²SCAN+rVV10 supercell at one k-point, searched from several starting structures in PBEsol, corrected for its size, and set against HSE06's band edges", "program": "VASP 6.6.1, with our DFT code for the band edges and the permittivity, and pydefect 0.10.1 for the correction"}, "notes": ["Charges from +1 to −1 were calculated, in a supercell of 48 atoms whose images lie 9.8 Å apart. There, at one mean-value k-point, away from Γ, VASP relaxed 13 defect structures with PBEsol, and then, with r²SCAN+rVV10, the best at each charge that the defect held. A relaxation stops, often at its first step in the second functional, once it is predicted to gain under 4 meV more in the first or 8 meV in the second, and that gain is counted. One that runs out of steps may have up to 50 meV left. The size correction (after Kumagai and Oba) uses a static permittivity of 10.3 to 10.5 by axis. Of two sites it is on the one that is lowest at a charge of +1, by 0.18 eV in PBEsol. Its other charges were started only there, and on another site its levels may differ.", "The remaining notes are on the crystal's structure and ground state.", "The gap in r²SCAN+rVV10 is typically 20 to 30% too narrow, by our tests."], "caution": "Some of these results are doubtful; see the notes after them.", "structure": {"cell": {"a": 4.377, "c": 12.371}, "sites": [["Sr", "1a", 0, 0, 0], ["Sr", "1b", 0, 0, 0.5], ["Sr", "2h", 0.5, 0.5, 0.2549], ["Se", "1c", 0.5, 0.5, 0], ["Se", "2g", 0, 0, 0.2516], ["S", "1d", 0.5, 0.5, 0.5]], "relaxed_in": "r²SCAN+rVV10", "starting_structure": "a calculated one from the Open Quantum Materials Database"}, "values": {"host_band_gap_eV": 3.1, "stable_charges": [1, 0], "further_charges_may_be_stable": true, "transition_levels": [{"charges": "+1/0", "above_valence_band_eV": null, "below_conduction_band_eV": null}], "formation_energy_with_fermi_level_at_valence_band_top_eV": {"+1": -1.68, "0": null, "-1": 4.58}, "formation_energy_with_fermi_level_in_mid_gap_eV": -0.13, "growth_for_these_energies": {"favours_the_defect": "most", "chemical_potentials_from_elements_at_0_K_eV": {"F": -6.42, "Se": -4.78}, "in_equilibrium_with": ["the phases into which the crystal would decompose, in its place", "elemental Sr", "solid SrSe from the Materials Project", "solid SrF₂ from the Materials Project"]}}, "ground_state": {"method": "r²SCAN+rVV10", "program": "our DFT code", "energy_above_hull_meV_per_atom": 8, "magnetic_order": "none"}, "notes_on_the_results": {"notes": ["Aligned by the mean electrostatic potential, HSE06's valence-band top lies 0.33 eV below r²SCAN+rVV10's, and its conduction-band bottom 0.19 eV above r²SCAN+rVV10's, whose gap is 2.58 eV with the supercell's settings. Unless it is said below, a deep level stays put while those edges move, so its depth changes by that edge's shift.", "The level (+1/0) isn't settled: at a charge of 0, the search for a trapped electron found only one that has at most a quarter of its orbital on any one atom, and whose depth this method can't give. Such a carrier can still be a small polaron that one atom shares with its neighbours. By r²SCAN or r²SCAN+rVV10, with the self-interaction taken out, most that we examined had over two thirds of their orbital on seven atoms. It isn't known whether the defect can turn negative.", "At a charge of +1, it has 3 Sr at 2.55 to 2.58 Å, where Se had 6 Sr at 3.07 to 3.11 Å (of which 3 Sr are now 3.84 Å away), and lies 0.8 Å off the site.", "At a charge of −1 it or the atoms near it can rearrange, but the best such structure that was found misses being stable by 0.11 eV where it comes nearest: it has 4 Sr at 2.41 to 2.73 Å, where Se had 6 Sr at 3.07 to 3.11 Å (of which 3 Sr are now 4.86 to 4.89 Å away), and lies 2.4 Å off the site.", "These energies put the crystal 8 meV per atom above its competing phases of other formulas, which is within the functional's error, so it is taken as level with them, which narrows the chemical potentials' range or fixes them.", "These further numbers aren't settled. A state at a charge of 0 isn't counted, since a carrier might trap itself more deeply. If it is counted, then by r²SCAN+rVV10's own states, at +1, 0 and −1, (+1/0) lies 0.29 eV below the conduction-band bottom. At a charge of 0 the search for a trapped electron found one that is bound by 0.42 eV, but only 18% of it lies on its leading atom. The distortion that traps the electron costs 0.99 eV, so that its light would peak at 1.69 eV.", "These numbers aren't settled, and are only for information. With the Fermi level at the valence-band top, the formation energy came out at 1.37 eV or less at a charge of 0. A bound isn't a run's energy, but that of the next charge with a weakly bound carrier added.", "F₂ is taken as no richer than at 1000 K and 1 bar, and all else is at 0 K. With the Fermi level less than 1.68 eV above the valence-band top its energy is below zero, so it would form until it had pushed the Fermi level back.", "Only the nearest neighbours are listed, so longer bonds may be left out. HSE06 often makes so wide a gap too narrow, by a few tenths of an eV or, in the widest, by over 2 eV, so levels may lie further from one edge or both than is given, and one just inside the true gap may be missed. The edges' error also passes into the formation energies of charged states, and of those with a shallow or localised carrier.", "Another form of this crystal is 4 meV per atom lower, so this one may be unstable to a distortion that this supercell can't hold."], "on_the_method": {"known_error": "Twenty donors' levels were 0.15 eV from measured ones on average, but the seven deeper than 0.1 eV were 0.4 off and the worst 1.4; formation energies were 0.5 eV off for Schottky and Frenkel pairs, nearly all in halides, and a like calculation of neutral oxygen vacancies was 0.8 eV off."}}, "run_times": {"this_property": ["Our DFT code, r²SCAN single point, 2 runs (8 atoms): 12 s (36 k-points) and 19 s (144 k-points) on 4 vCPUs (Intel Xeon).", "Our DFT code, r²SCAN single point with band energies, 3 runs (8 atoms): from 10 s (36 k-points, bands at 8 k-points) to 16 s (36 k-points, bands at 40 k-points) on 4 vCPUs (Intel Xeon), summing to 39 s.", "Our DFT code, HSE06 single point (8 atoms, 36 k-points): 24 s on 16 vCPUs (Intel Xeon).", "Our DFT code, r²SCAN DFPT Γ-point phonons, permittivity and Born charges with their ground state (8 atoms, 72 k-points, further k-points of its own for the field's response): 55 s on 16 vCPUs (Intel Xeon).", "pydefect, finite-size charge corrections, 15 runs: 2 to 4 s each on 4 vCPUs, summing to 37 s.", "Its runs, timed or not, include those on the perfect crystal, and any on an element, but not those behind its hull of competing phases."]}}